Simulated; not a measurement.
{"formula": "ZrTaMn2Ir2Al2", "space_group": "P-4m2", "property": "Bader charges", "method": {"name": "r²SCAN, with Bader's analysis of the density", "program": "our DFT code", "known_error": "In our tests on over 100 crystals, our DFT code's and VASP's mean charges of an element differed by 0.01 e in the median, and by about 0.3 e at most, in perchlorates, where our DFT code's match a calculation with all the electrons."}, "notes": ["Sites are numbered by element in the order of the structure's list, and are given only where an element's atoms differ by 0.05 e or more.", "A Bader charge is not an oxidation state: in a salt it's usually smaller, and in an alloy it also counts how the atoms share the space.", "Our own script averages the atoms' charges, and gives any maximum of the density on a bond between two like atoms of a non-metal or metalloid to those atoms.", "Electrons between the atoms, as in an electride, count as an atom's unless the density has a maximum there.", "The values leave out spin–orbit coupling.", "The remaining notes are on the crystal's structure and ground state.", "r²SCAN can give a metal moments that are too large, or that the real one lacks, and can choose the wrong order."], "values": {"mean_charges_e": {"Zr": 1.49, "Ta": 1.15, "Mn": 0.08, "Ir": -2.89, "Al": 1.49}, "charges_of_unlike_sites_e": {"Al1": 1.33, "Al2": 1.66}, "mean_basin_volumes_Å3": {"Zr": 12.9, "Ta": 13.9, "Mn": 13.4, "Ir": 27.0, "Al": 8.0}}, "structure": {"cell": {"a": 4.426, "c": 6.315}, "sites": [["Zr", "1a", 0, 0, 0], ["Ta", "1c", 0.5, 0.5, 0.5], ["Mn", "2g", 0, 0.5, 0.258], ["Ir", "2g", 0, 0.5, 0.7395], ["Al", "1b", 0.5, 0.5, 0], ["Al", "1d", 0, 0, 0.5]], "relaxed_in": "r²SCAN", "starting_structure": "a calculated one from the Open Quantum Materials Database"}, "ground_state": {"method": "r²SCAN", "program": "our DFT code", "energy_above_hull_meV_per_atom": 85, "magnetic_order": "antiferromagnetic"}, "run_times": {"this_property": ["Our DFT code, r²SCAN single point with Bader charges (8 atoms, 720 k-points, spin-polarised): 53 s on 16 vCPUs (Intel Xeon)."]}}